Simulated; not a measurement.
{"series": "Permittivity and gap: perovskite BaZrO₃ with n times 1 Sn for Zr, with its cations in a quasi-random order, stress-free", "what_changes": "the share", "about": "These values are gathered from the members' own records, and the series may have further members that aren't given here. A pair of members is compared in the methods that have both. The methods disagree on it if two put it in opposite orders, each by more than any stated margin, and it's otherwise too close to tell if one is within that margin. Signs are counted likewise. A percentage is null where the mean size is within the margin. Agreement between methods doesn't show that they're right.", "quantities": [{"quantity": "1000 over the mean static permittivity", "methods_and_checks": [{"for": ["n = 0"], "about": "DFT in VASP at 0 K, in small ordered cells, from structures that the learned potential PET-MAD proposed. Each functional has its own relaxations. A ferroelectric cell's permittivity is that of one frozen domain. So a dopant or strain that makes it more polar can lower it here, and yet raise it at room temperature, by bringing the Curie point nearer. No such permittivity has a check against measurements. Of the checks against measurements that bear on such cells, r²SCAN+rVV10 passed 2 and missed none, as the members' records say."}, {"for": ["n = 2 in 8 formula units, Ba₈Zr₆Sn₂O₂₄", "n = 4 in 8 formula units, Ba₈Zr₄Sn₄O₂₄", "n = 6 in 8 formula units, Ba₈Zr₂Sn₆O₂₄"], "about": "DFT in VASP at 0 K, in small ordered cells, from structures that the learned potential PET-MAD proposed. Each functional has its own relaxations. A ferroelectric cell's permittivity is that of one frozen domain. So a dopant or strain that makes it more polar can lower it here, and yet raise it at room temperature, by bringing the Curie point nearer. No such permittivity has a check against measurements. Of the checks against measurements that bear on such cells, r²SCAN+rVV10 passed 2 and missed 1, as the members' records say. It missed the check of changes with doping and alloying. A doped cell is one arrangement in one shape of cell, either of which can decide the sign of a change."}], "members": [{"member": "n = 0", "note": "Its own record lists a doubt.", "r²SCAN+rVV10": 20.6, "PBEsol": 18.0, "LDA": 20.5}, {"member": "n = 2 in 8 formula units, Ba₈Zr₆Sn₂O₂₄", "note": "As the cell repeats, its added Sn atoms form endless rows of sites under 4 Å apart. Its own record lists a doubt.", "r²SCAN+rVV10": 27.8, "PBEsol": 24.4, "LDA": 27.2}, {"member": "n = 4 in 8 formula units, Ba₈Zr₄Sn₄O₂₄", "note": "As the cell repeats, its added Sn atoms form an endless network of sites under 4 Å apart. Its own record lists a doubt.", "r²SCAN+rVV10": 37.6, "PBEsol": 31.7, "LDA": 34.5}, {"member": "n = 6 in 8 formula units, Ba₈Zr₂Sn₆O₂₄", "note": "As the cell repeats, its remaining Zr atoms form endless rows of sites under 4 Å apart. Its own record lists a doubt.", "r²SCAN+rVV10": 46.7, "PBEsol": 38.8, "LDA": 41.4}], "agreement": {"margin": 0.5, "all methods": {"on_each_member's_sign": {"agree": 4, "disagree": 0}, "on_each_pair's_order": {"agree": 6, "disagree": 0}}, "PBEsol against r²SCAN+rVV10": {"on_each_member's_sign": {"agree": 4, "disagree": 0}, "on_each_pair's_order": {"agree": 6, "disagree": 0}, "mean_difference": -4.95, "mean_absolute_difference_as_percent_of_the_mean_size": 14.9, "mean_absolute_difference_in_changes_between_members_as_percent_of_their_mean_size": 20.9}, "LDA against r²SCAN+rVV10": {"on_each_member's_sign": {"agree": 4, "disagree": 0}, "on_each_pair's_order": {"agree": 6, "disagree": 0}, "mean_difference": -2.28, "mean_absolute_difference_as_percent_of_the_mean_size": 6.9, "mean_absolute_difference_in_changes_between_members_as_percent_of_their_mean_size": 20.5}}}, {"quantity": "the permittivity between fields of ±1 MV/cm along the most polarisable axis", "methods_and_checks": [{"for": ["n = 0"], "about": "DFT in VASP at 0 K, in small ordered cells, from structures that the learned potential PET-MAD proposed. Each functional has its own relaxations. For such cells it has no check against measurements."}, {"for": ["n = 2 in 8 formula units, Ba₈Zr₆Sn₂O₂₄", "n = 4 in 8 formula units, Ba₈Zr₄Sn₄O₂₄", "n = 6 in 8 formula units, Ba₈Zr₂Sn₆O₂₄"], "about": "DFT in VASP at 0 K, in small ordered cells, from structures that the learned potential PET-MAD proposed. Each functional has its own relaxations. For such cells it has no check against measurements. A doped cell is one arrangement in one shape of cell, either of which can decide the sign of a change."}], "members": [{"member": "n = 0", "note": "Its own record lists a doubt.", "r²SCAN+rVV10": 48.4, "PBEsol": 56.2, "LDA": 49.8}, {"member": "n = 2 in 8 formula units, Ba₈Zr₆Sn₂O₂₄", "note": "As the cell repeats, its added Sn atoms form endless rows of sites under 4 Å apart. Its own record lists a doubt.", "r²SCAN+rVV10": 38.3, "PBEsol": 43.9, "LDA": 39.5}, {"member": "n = 4 in 8 formula units, Ba₈Zr₄Sn₄O₂₄", "note": "As the cell repeats, its added Sn atoms form an endless network of sites under 4 Å apart. Its own record lists a doubt.", "r²SCAN+rVV10": 26.8, "PBEsol": 32.4, "LDA": 29.3}, {"member": "n = 6 in 8 formula units, Ba₈Zr₂Sn₆O₂₄", "note": "As the cell repeats, its remaining Zr atoms form endless rows of sites under 4 Å apart. Its own record lists a doubt.", "r²SCAN+rVV10": 22.3, "PBEsol": 26.5, "LDA": 24.8}], "agreement": {"margin": 1.5, "all methods": {"on_each_member's_sign": {"agree": 4, "disagree": 0}, "on_each_pair's_order": {"agree": 6, "disagree": 0}}, "PBEsol against r²SCAN+rVV10": {"on_each_member's_sign": {"agree": 4, "disagree": 0}, "on_each_pair's_order": {"agree": 6, "disagree": 0}, "mean_difference": 5.8, "mean_absolute_difference_as_percent_of_the_mean_size": 17.1, "mean_absolute_difference_in_changes_between_members_as_percent_of_their_mean_size": 12.0}, "LDA against r²SCAN+rVV10": {"on_each_member's_sign": {"agree": 4, "disagree": 0}, "on_each_pair's_order": {"agree": 6, "disagree": 0}, "mean_difference": 1.9, "mean_absolute_difference_as_percent_of_the_mean_size": 5.6, "mean_absolute_difference_in_changes_between_members_as_percent_of_their_mean_size": 5.6}}}, {"quantity": "the gap, in eV", "methods_and_checks": [{"for": ["n = 0"], "about": "DFT in VASP at 0 K, in small ordered cells, from structures that the learned potential PET-MAD proposed. Each functional has its own relaxations, but for the hybrids and any G₀W₀, which are on the r²SCAN+rVV10 structures. Of the checks against measurements that bear on such cells, HSE06 passed 1 and missed none, as the members' records say."}, {"for": ["n = 2 in 8 formula units, Ba₈Zr₆Sn₂O₂₄", "n = 4 in 8 formula units, Ba₈Zr₄Sn₄O₂₄", "n = 6 in 8 formula units, Ba₈Zr₂Sn₆O₂₄"], "about": "DFT in VASP at 0 K, in small ordered cells, from structures that the learned potential PET-MAD proposed. Each functional has its own relaxations, but for the hybrids and any G₀W₀, which are on the r²SCAN+rVV10 structures. Of the checks against measurements that bear on such cells, HSE06 passed 1 and missed none, as the members' records say. A doped cell is one arrangement in one shape of cell, either of which can decide the sign of a change."}], "members": [{"member": "n = 0", "note": "Its own record lists a doubt.", "r²SCAN+rVV10": 3.74, "PBEsol": 3.25, "LDA": 3.28, "HSE06": 4.75, "dielectric-dependent hybrid": 5.07}, {"member": "n = 2 in 8 formula units, Ba₈Zr₆Sn₂O₂₄", "note": "As the cell repeats, its added Sn atoms form endless rows of sites under 4 Å apart. Its own record lists a doubt.", "r²SCAN+rVV10": 3.89, "PBEsol": 3.33, "LDA": 3.48, "HSE06": 4.91, "dielectric-dependent hybrid": 5.27}, {"member": "n = 4 in 8 formula units, Ba₈Zr₄Sn₄O₂₄", "note": "As the cell repeats, its added Sn atoms form an endless network of sites under 4 Å apart. Its own record lists a doubt.", "r²SCAN+rVV10": 3.65, "PBEsol": 2.94, "LDA": 3.22, "HSE06": 4.65, "dielectric-dependent hybrid": 5.01}, {"member": "n = 6 in 8 formula units, Ba₈Zr₂Sn₆O₂₄", "note": "As the cell repeats, its remaining Zr atoms form endless rows of sites under 4 Å apart. Its own record lists a doubt.", "r²SCAN+rVV10": 2.76, "PBEsol": 2.05, "LDA": 2.34, "HSE06": 3.75, "dielectric-dependent hybrid": 4.1}], "agreement": {"margin": 0.02, "all methods": {"on_each_member's_sign": {"agree": 4, "disagree": 0}, "on_each_pair's_order": {"agree": 6, "disagree": 0}}, "PBEsol against r²SCAN+rVV10": {"on_each_member's_sign": {"agree": 4, "disagree": 0}, "on_each_pair's_order": {"agree": 6, "disagree": 0}, "mean_difference": -0.618, "mean_absolute_difference_as_percent_of_the_mean_size": 17.6, "mean_absolute_difference_in_changes_between_members_as_percent_of_their_mean_size": 23.3}, "LDA against r²SCAN+rVV10": {"on_each_member's_sign": {"agree": 4, "disagree": 0}, "on_each_pair's_order": {"agree": 6, "disagree": 0}, "mean_difference": -0.43, "mean_absolute_difference_as_percent_of_the_mean_size": 12.3, "mean_absolute_difference_in_changes_between_members_as_percent_of_their_mean_size": 4.6}, "HSE06 against r²SCAN+rVV10": {"on_each_member's_sign": {"agree": 4, "disagree": 0}, "on_each_pair's_order": {"agree": 6, "disagree": 0}, "mean_difference": 1.01, "mean_absolute_difference_as_percent_of_the_mean_size": 28.6, "mean_absolute_difference_in_changes_between_members_as_percent_of_their_mean_size": 2.9}, "dielectric-dependent hybrid against r²SCAN+rVV10": {"on_each_member's_sign": {"agree": 4, "disagree": 0}, "on_each_pair's_order": {"agree": 6, "disagree": 0}, "mean_difference": 1.35, "mean_absolute_difference_as_percent_of_the_mean_size": 38.5, "mean_absolute_difference_in_changes_between_members_as_percent_of_their_mean_size": 4.9}}}]}